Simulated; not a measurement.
{"formula": "BaNp2F8", "space_group": "C2/m", "property": "relaxed structure and formation energy", "method": {"name": "r²SCAN+U (U = 1 eV on Np)", "program": "dft", "known_error": "On 18 oxides and halides of Np and Pu in our tests, each left out of the fit of its elements' energies, it missed measured formation enthalpies by 0.04 eV per atom on average, but, partly against estimated enthalpies, it put some halides 0.05 to 0.27 too low."}, "notes": ["A learned potential took the relaxation's first steps, and DFT finished it. No distortion of lower symmetry was looked for, except any that an order of spins or orbitals brings, so the crystal may be unstable against one.", "The values with spin–orbit coupling rest on a further run, with no atom moved and the spins started along c. All the others leave it out.", "The hull is built from a list of measured and predicted phases of these elements, in the same method. Most of those were relaxed by a learned potential and then loosely by DFT, which in a few left the potential's cell as it was.", "The energies of the metals with a U, and of O₂, F₂ and Cl₂, each have a shift that is fitted to measured formation enthalpies.", "In our tests on halides, partly against estimated enthalpies, the method favoured trivalent Np too much, by up to 0.25 eV per atom, which bears on the energy above the hull.", "A label such as F1 counts that element's sites, in the structure's order.", "The formation energy is relative to bcc Ba, Np's fitted energy and F₂'s fitted energy.", "Our list of phases has no other structure of this formula, so none was compared.", "The moments on neptunium are the spins alone, without the orbital moment, which opposes the spin and is usually as large or larger. The real moments on neptunium, and their order, may be quite different, or they may vanish.", "Neptunium has no stable isotope, so this crystal is radioactive.", "Its gap is called direct or indirect in the zone of the magnetic cell, which is twice as large as the crystal's primitive cell and folds its bands.", "The formation energy isn't corrected for spin–orbit coupling.", "In our tests on NpO₂ and PuO₂, the gap in r²SCAN+U was 0.9 to 1.4 eV too narrow (against the measured gaps in McCleskey et al., J. Appl. Phys. 113, 013515, 2013).", "With spin–orbit coupling a gap in r²SCAN+U is usually too narrow, so it needn't be nearer the real one than the gap without.", "r²SCAN+U can choose the wrong magnetic order, or give one to a crystal that really has none."], "caution": "Some of these results are doubtful; see the notes after them.", "structure": {"cell": {"a": 7.294, "b": 10.986, "c": 4.411, "beta": 101.62}, "sites": [["Ba", "2a", 0, 0, 0], ["Np", "4h", 0, 0.3235, 0.5], ["F", "4g", 0, 0.2445, 0], ["F", "4i", 0.3761, 0, 0.2076], ["F", "8j", 0.187, 0.1372, 0.5723]], "relaxed_in": "r²SCAN+U (U = 1 eV on Np)", "before_relaxation": {"source": "a calculated one from the Alexandria database", "space_group": "C2/m", "cell": {"a": 7.326, "b": 11.016, "c": 4.466, "beta": 100.74}, "sites": [["Ba", "2a", 0, 0, 0], ["Np", "4h", 0, 0.324, 0.5], ["F", "4g", 0, 0.2482, 0], ["F", "4i", 0.3781, 0, 0.213], ["F", "8j", 0.1868, 0.1381, 0.5723]]}}, "values": {"formation_energy_eV_per_atom": -4.173, "energy_above_hull_meV_per_atom": 33, "band_gap_eV": 2.93, "gap_is_direct": false, "least_direct_gap_eV": 2.95, "density_g_per_cm3": 7.32, "volume_Å3_per_atom": 15.74, "magnetic_order": "antiferromagnetic", "kind_of_order_is_decided_in_this_method": true, "net_moment_μB_per_formula_unit": 0.0, "band_gap_with_spin_orbit_eV": 2.61, "dimensions_of_bonding": 3, "is_polar": false, "nearest_neighbours_Å": {"Np–F": 2.37, "Ba–F": 2.69}, "neighbours": {"Ba": "12 F at 2.69 to 3.02 Å [BaF₁₂ cuboctahedron]", "Np": "8 F at 2.37 to 2.44 Å", "F1": "2 Np at 2.37 Å (137° apart) and 1 Ba at 2.69 Å", "F2": "2 Np at 2.40 Å (108° apart) and 1 Ba at 2.71 Å", "F3": "2 Np at 2.41 and 2.44 Å (111° apart) and 2 Ba at 2.95 and 3.02 Å"}, "shortest_distances_of_other_pairs_Å": {"Np–Np": 3.88}, "lowest_mixture_of_other_formulas": [{"formula": "NpF3", "space_group": "P6_3cm", "share_of_atoms": 0.727, "formation_energy_eV_per_atom": -4.209, "structure_is_by_analogy": true}, {"formula": "BaF2", "space_group": "Fm-3m", "share_of_atoms": 0.273, "formation_energy_eV_per_atom": -4.197, "structure_is_from": "the Materials Project"}], "energy_above_that_mixture_meV_per_atom": 33}, "notes_on_the_results": {"notes": ["Through its 12 F, Ba shares faces with 2 Ba and 4 Np, edges with 4 Np, and corners with 4 Np. Through its 8 F, Np shares faces with 2 Ba, edges with 2 Ba and 3 Np, and corners with 2 Ba and 2 Np.", "Occupations of the f shells' natural orbitals, out of 1 for each spin, with U = 1 eV on Np: Np, majority 1.00 × 3, 0.99, 0.04, 0.02 × 2 and minority 0.03, 0.02 × 4, 0.01 × 2. These 5f orbitals are found without spin–orbit coupling, which would mix them, so the real states are combinations of them.", "The electrons with a U may settle in several states, and this is the lowest that a search found in this cell."]}, "run_times": {"relaxation_and_ground_state": ["The learned potential PET-OMat, first guess at the structure, which DFT may not use (11 atoms): 8 s on 4 vCPUs (Intel Xeon).", "r²SCAN+U single point, 16 runs (spin-polarised): from 29 s (22 atoms, 18 k-points, light settings) to 69 s (11 atoms, 75 k-points) on 4 vCPUs (Intel Xeon), summing to 12 min.", "r²SCAN+U single point, 7 runs (spin-polarised): from 13 s (22 atoms, 24 k-points, light settings) to 75 s (11 atoms, 224 k-points) on 16 vCPUs, summing to 4.2 min.", "r²SCAN+U search for the lowest filling of the orbitals, 2 runs (spin-polarised, light settings): 35 s (22 atoms, 8 k-points) and 88 s (11 atoms, 16 k-points) on 4 vCPUs (Intel Xeon).", "r²SCAN+U relaxation (11 atoms, 75 k-points, spin-polarised, 7 steps): 68 s on 16 vCPUs (Intel Xeon).", "r²SCAN+U single point with band energies, 3 runs (22 atoms, spin-polarised): from 25 s (18 k-points, bands at 10 k-points) to 56 s (120 k-points, bands at 27 k-points) on 16 vCPUs, summing to 1.8 min.", "r²SCAN+U+SOC single point with band energies, 2 runs (22 atoms, 18 k-points): 4.6 min (bands at 10 k-points) and 21 min (with a search for the band edges over many further k-points) on 16 vCPUs (Intel Xeon).", "Together these used 9.8 vCPU-hours."]}}